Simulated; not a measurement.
{"formula": "HfRu3B", "space_group": "Pm-3m", "property": "orbital make-up of the electronic states", "method": {"name": "r²SCAN, with Löwdin's projections of the states", "program": "our DFT code", "known_error": "In our tests on 61 crystals, our DFT code and VASP agreed within 0.05 eV on a centre and 1 point on a share nine times in ten, but another choice of orbitals often changes a share by 10 to 60% of itself, and typically moves a centre by 0.1 eV, or by 0.3 for an early metal's d and 0.7 for a metal's p."}, "notes": ["Our DFT code projects the states on free atoms' orbitals, made orthogonal by Löwdin's method, and our own script averages over energy, so counts and shares are approximate.", "A shell's centre is the mean energy of the middle 80% of its filled states, over all its element's atoms, and its marks are the means around their 10% and 90% points. Its count includes its share of the bonds, so a formally empty shell has one too.", "Energies are from the Fermi level, and states are counted down to −12 eV, or −17 for Hf 5d and B 2p. A shell may have gaps between its marks, so its centre is a mean and needn't be a level. Weight in a distant band can pull a mark far out, and the centre too.", "Densities of states are of both spins, and are converged to about 5%, except beside narrow peaks and in dips. Those at the Fermi level are averaged over about 0.1 eV, so beside a steep edge they take in its tail.", "The rest of the states lies in shells that aren't named, such as most elements' outer s, or in no orbital, as between the atoms. Most metals' empty p shells aren't projected on, so their neighbours' counts and shares take in part of that weight.", "These states are calculated without spin–orbit coupling, which would split Hf 5d."], "values": {"filled_shells": {"Hf 5d": {"electrons_per_atom": 2.7, "centre_eV": -2.3, "lower_mark_eV": -4.5, "upper_mark_eV": -0.5}, "Ru 4d": {"electrons_per_atom": 7.2, "centre_eV": -2.45, "lower_mark_eV": -5.1, "upper_mark_eV": -0.5}, "B 2p": {"electrons_per_atom": 2.4, "centre_eV": -4.25, "lower_mark_eV": -6.2, "upper_mark_eV": -1.2}}, "states_at_the_fermi_level_per_eV_per_atom": 0.4, "mean_states_per_eV_per_atom_in_ranges_from_the_fermi_level": {"−1.5 to 0 eV": 1.14, "−0.3 to 0 eV": 0.6, "0 to 0.3 eV": 0.38, "0 to 1.5 eV": 0.36}, "shares_at_the_fermi_level_percent": {"Ru 4d": 78, "Hf 5d": 6, "B 2p": 5, "the rest": 11}, "states_at_the_fermi_level_per_eV_per_atom_of_its_element": {"Hf 5d": 0.11, "Ru 4d": 0.52, "B 2p": 0.11}}, "structure": {"cell": {"a": 4.091}, "sites": [["Hf", "1a", 0, 0, 0], ["Ru", "3c", 0, 0.5, 0.5], ["B", "1b", 0.5, 0.5, 0.5]], "relaxed_in": "r²SCAN", "starting_structure": "a calculated one, made by putting other elements into a structure from the Materials Project or the Crystallography Open Database and relaxing it with the learned potential PET-OMat"}, "ground_state": {"method": "r²SCAN", "program": "our DFT code", "energy_above_hull_meV_per_atom": 19, "magnetic_order": "none"}, "notes_on_the_results": {"notes": ["Within 1.5 eV of the Fermi level the density of states, per eV and atom and averaged over about 0.1 eV, is highest (2.05) at −0.55 eV. It stays above half of that from −0.88 to −0.28 eV. Within 1.5 eV of the Fermi level it is lowest (0.26) at +0.55 eV."]}, "run_times": {"this_property": ["Our DFT code, r²SCAN single point with density of states (5 atoms, 9×9×9 k-mesh, 16×16×16 k-mesh for the density of states): 15 s on 4 vCPUs (AMD EPYC)."]}}